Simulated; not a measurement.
{"formula": "GdAgGe", "space_group": "P-62m", "property": "the elastic constants, and the bulk, shear and Young's moduli, in a hybrid", "method": {"name": "small strains in a hybrid, starting from the crystal as relaxed in r²SCANh", "program": "dft", "run_in": "r²SCANh", "in_general": "The crystal is strained slightly along each independent direction, in the hybrid that relaxed it and its own magnetic order. Each cell's atoms are relaxed on a coarse k-mesh, and r²SCAN's change of stress on a fine one corrects for that, except in a magnetic or correlated insulator, or where a strain nearly closes r²SCAN's gap. The moduli are Hill's means at 0 K. The DFT code relaxes the crystal and each strained cell's atoms, and gives the stresses. Our own scripts combine them and fit the constants.", "caveats": ["Those differ slightly, which adds to the error of any difference between the runs, and can by itself fail a check."]}, "caution": "Some of these results are doubtful; see the notes after them.", "structure": {"cell": {"a": 7.185, "c": 4.248}, "sites": [["Gd", "3f", 0.4159, 0, 0], ["Ag", "3g", 0.7504, 0, 0.5], ["Ge", "1a", 0, 0, 0], ["Ge", "2d", "1/3", "2/3", 0.5]], "relaxed_in": "r²SCANh", "starting_structure": "a measured one from the Crystallography Open Database"}, "values": {"bulk_modulus_in_GPa": 89, "shear_modulus_in_GPa": 55, "Young's_modulus_in_GPa": 136}, "notes_on_the_results": {"notes": ["The DFT code strained the relaxed crystal in r²SCANh. Its largest moment is 7.13 μB. Its stresses are corrected for a coarse k-mesh by runs of r²SCAN. r²SCAN has next to no gap there, so a second coarse mesh checks that correction. With unscreened exchange a metal's shear constants may be further off.", "Elastic constants in GPa (atoms relaxed under strains of about 2%, x along a and y in the plane of a and b, averaged over magnetic domains): C₁₁ = 149, C₁₂ = 47.8, C₁₃ = 62.3, C₃₃ = 157, C₄₄ = 66.1.", "A polycrystal, by Hill's mean: bulk modulus 88.6 GPa, shear modulus 54.6 GPa, Young's modulus 136 GPa, Poisson's ratio 0.24.", "With 18 k-points on the coarse mesh in place of 12, the bulk and shear moduli are 88.6 and 54.9 GPa, and single strains' stiffnesses move by up to 2%.", "Held at r²SCANh's lattice and not its own, and with its atoms relaxed, r²SCAN gives a bulk modulus of 87.7 GPa and a shear modulus of 52.7 GPa."], "on_the_method": {"caveats": ["The DFT code strained the relaxed crystal in r²SCANh. Its largest moment is 7.13 μB. Its stresses are corrected for a coarse k-mesh by runs of r²SCAN.", "r²SCAN has next to no gap there, so a second coarse mesh checks that correction. With unscreened exchange a metal's shear constants may be further off.", "With 18 k-points on the coarse mesh in place of 12, the bulk and shear moduli are 88.6 and 54.9 GPa, and single strains' stiffnesses move by up to 2%."]}}, "run_times": {"this_calculation": ["r²SCAN relaxation in a fixed cell for the elastic constants, 9 runs (18 atoms, 308 k-points, spin-polarised): from 8.0 min (3 steps) to 2.0 h (5 steps) on 16 vCPUs, summing to 5.3 h.", "r²SCANh relaxation in a fixed cell for the elastic constants, 9 runs (18 atoms, 12 k-points, spin-polarised): from 13 min (4 steps) to 30 min (6 steps) on 16 vCPUs, summing to 3.2 h.", "r²SCAN single point for the elastic constants, 17 runs (18 atoms, spin-polarised): from 24 s (12 k-points) to 79 s (18 k-points) on 4 vCPUs, summing to 14 min.", "r²SCAN single point for the elastic constants, 9 runs (18 atoms, 308 k-points, spin-polarised): 1.9 to 13 min each on 16 vCPUs, summing to 57 min.", "r²SCANh single point for the elastic constants, 8 runs (18 atoms, 18 k-points, spin-polarised): 5.7 to 30 min each on 16 vCPUs, summing to 98 min.", "Together these used 178 vCPU-hours."]}}